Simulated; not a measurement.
{"formula": "Mn3Fe2O8", "space_group": "Pmn2_1", "property": "effective masses", "method": {"name": "r²SCAN+U without spin–orbit coupling or phonons, as the bare bands' conductivity masses, averaged over each edge's carriers at 300 K", "program": "The DFT code and BoltzTraP2 26.3.1"}, "notes": ["A carrier's mass is the harmonic mean over directions.", "The distance to the next band is the least at one k-point, among the states within 0.1 eV of the edge.", "A density-of-states mass is that of one band with both spins which would hold as many carriers.", "The moments are held in their order, which a real crystal may have lost at 300 K. Another order, even of nearly the same energy, can halve or double a heavy mass.", "These masses can depend strongly on the U, and with the same U two codes differed by a quarter in one of our tests. Real carriers in such a crystal may hop as small polarons, which are left out.", "Coordinates of k are in the reciprocal axes of the conventional cell.", "The remaining notes are on the crystal's structure and ground state.", "In our tests on oxides, the gap in r²SCAN with a U missed measured ones by 0.5 eV on average, and was about as often too wide as too narrow.", "r²SCAN+U can choose the wrong magnetic order, or give one to a crystal that really has none."], "caution": "Some of these results are doubtful; see the notes after them.", "structure": {"cell": {"a": 5.728, "b": 5.139, "c": 9.188}, "sites": [["Mn", "2a", 0, 0.1849, 0], ["Mn", "4b", 0.2434, 0.3213, 0.4947], ["Fe", "2a", 0, 0.8067, 0.6736], ["Fe", "2a", 0, 0.8149, 0.2889], ["O", "2a", 0, 0.1727, 0.3852], ["O", "2a", 0, 0.4534, 0.6119], ["O", "2a", 0, 0.5552, 0.1132], ["O", "2a", 0, 0.8276, 0.8798], ["O", "4b", 0.2285, 1.0022, 0.1192], ["O", "4b", 0.2442, 0.3454, 0.8913]], "relaxed_in": "r²SCAN+U (U = 1.7 eV on Mn and 2.5 eV on Fe)", "starting_structure": "a guess, made by putting other elements into another crystal's structure, and relaxing or resizing it with learned potentials"}, "values": {"electron_mass_mₑ": 3.1, "electron_masses_by_direction_mₑ": {"along a": 2.1, "along c": 3.0, "along b": 6.4}, "electron_density_of_states_mass_mₑ": 2.4, "effective_density_of_conduction_states_at_300_K_per_cm3": 9.4e+19, "conduction_bottom_at": "Γ", "distance_to_the_next_conduction_band_of_its_spin_eV": 0.09, "distance_to_the_conduction_bottom_of_the_other_spin_eV": 1.58, "hole_mass_mₑ": 3.8, "hole_masses_by_direction_mₑ": {"along b": 2.5, "along a": 2.6, "along c": 44}, "hole_density_of_states_mass_mₑ": 3.9, "effective_density_of_valence_states_at_300_K_per_cm3": 2e+20, "valence_top_at": "zone-boundary point k = (0.5, 0.5, 0.5)", "distance_to_the_next_valence_band_of_its_spin_eV": 0.0, "distance_to_the_valence_top_of_the_other_spin_eV": 1.5}, "ground_state": {"method": "r²SCAN+U", "program": "dft", "energy_above_hull_meV_per_atom": 35, "magnetic_order": "ferrimagnetic"}, "notes_on_the_results": {"notes": ["Two bands of one spin meet at the valence top, to within 5 meV.", "The gap of these bands, 0.10 eV, is well under HSE06's, 0.45, but HSE06 can overstate the gaps of such compounds, so either may be the nearer.", "The real crystal may be a metal, without these band edges."], "on_the_method": {"known_error": "We have no test on magnets or on bands as narrow as its electrons' and holes', whose masses depend strongly on the functional and the U, and whose real carriers often hop as small polarons."}}, "run_times": {"this_property": ["r²SCAN+U single point with band energies, 6 runs (26 atoms, 150 k-points, spin-polarised): from 26 s (bands at 5 k-points) to 2.4 min (bands at 320 k-points) on 16 vCPUs, summing to 9.7 min.", "BoltzTraP2, band interpolation and Boltzmann transport (26 atoms, 6 bands, 421 irreducible k-points): 14 s on 4 vCPUs (Intel Xeon).", "Together these used 2.6 vCPU-hours."]}}